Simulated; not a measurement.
{"formula": "Pd4AuBi", "space_group": "C2/m", "property": "plasma frequency and Fermi velocity", "method": {"name": "r²SCAN", "program": "The DFT code and BoltzTraP2 26.3.1", "known_error": "In our tests on 28 metals, its plasma frequencies missed the measured ones by 13% in the median and were mostly too high, most of all in the magnets Fe and FeSn, at 1.7 and 2.6 times the measured."}, "notes": ["BoltzTraP2 interpolated the bands from 1513 irreducible k-points. The sums over the Fermi surface are at 300 K, without spin–orbit coupling. The plasma frequency is Drude's, unscreened. All electrons are taken to have one mean free path λ, which isn't calculated. Correlations that make electrons heavier are left out."], "values": {"plasma_frequency_eV": 4.98, "rms_fermi_velocity_1e5_m_per_s": 6.34, "resistivity_times_mean_free_path_1e-16_ohm_m2": 13.4, "lowest_plasma_frequency_eV": 4.21, "highest_plasma_frequency_eV": 5.68, "resistivity_times_mean_free_path_along_best_axis_1e-16_ohm_m2": 10.6, "resistivity_times_mean_free_path_along_worst_axis_1e-16_ohm_m2": 18.2}, "structure": {"cell": {"a": 9.006, "b": 4.042, "c": 5.906, "beta": 109.45}, "sites": [["Pd", "4i", 0.3307, 0, 0.1602], ["Pd", "4i", 0.3339, 0, 0.673], ["Au", "2a", 0, 0, 0], ["Bi", "2c", 0, 0, 0.5]], "relaxed_in": "r²SCAN", "starting_structure": "a calculated one from the Alexandria database"}, "ground_state": {"method": "r²SCAN", "program": "dft", "energy_above_hull_meV_per_atom": 34, "magnetic_order": "none"}, "notes_on_the_results": {"notes": ["The plasma frequency is 5.68 eV at 7° from a, 4.92 along b and 4.21 at 7° from the normal to the ab plane, with a root mean square of 4.98. On their own k-mesh, these sums have 0.40 states per eV and atom at the Fermi level.", "The resistivity times λ is 10.6 × 10⁻¹⁶ Ω m² at 6° from a, 13.5 along b and 18.2 at 6° from the normal to the ab plane, with a harmonic mean of 13.4.", "The remaining notes are on the crystal's structure and ground state.", "Another structure of this formula, one from Alexandria in space group C2/m too but with its atoms arranged differently, lies 7 meV per atom below the crystal."]}, "run_times": {"this_property": ["r²SCAN single point with band energies, 5 runs (6 atoms, 480 k-points): from 6 s (bands at 218 k-points) to 19 s (bands at 320 k-points) on 16 vCPUs (AMD EPYC), summing to 63 s.", "BoltzTraP2, band interpolation and Boltzmann transport, 3 runs (6 atoms, 4 bands): from 8 s (218 irreducible k-points) to 15 s (1,513 irreducible k-points) on 4 vCPUs (AMD EPYC), summing to 31 s.", "Together these used 19 vCPU-minutes."]}}